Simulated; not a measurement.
{"material": "amorphous SiO₂/largely crystalline HfO₂ with an oxide layer of C, at 3.6×10¹⁴ cations/cm²", "family": "thinner and thicker dipole layers between amorphous silica and largely crystalline hafnia", "design": {"dopant": "C", "codopant": null, "share": 50, "cations": 4}, "added_cations_1e14_per_cm2": {"C": 3.63}, "method": "Learned potentials made this structure. NEP89 quenched the two films, and PET-MAD relaxed them, and then, with every mass set to 25 u, melted the middle of the stack at 5000 K, held it at 3200 K for 4.5 ps, cooled it to 1400 K in 9 ps and then to 100 K, and relaxed it. r²SCAN at 500 eV (PAW, Γ point, dipole correction) then relaxed it for up to 12 steps, towards 0.12 eV/Å. Atoms tagged 0 stayed where the potentials put them, and those tagged 2 moved as one body. The undoped stacks' and crystalline oxides' values were calculated beforehand in the DFT code, with the same PAW files. A threshold shift is the vacuum step of a blank, which is the same stack with a layer of HfO₂, less this stack's. In trials with C alone, at eight cations a cell, no chain of bonds joined the silica to the hafnia in 12 of 16 cells. The shift of such a cell is that of two separate faces with the oxide between them, and not of a bonded gate stack. About half of the carbon was free CO₂. The blank's layer has as many cations as this one. What HSE06 adds to the blank is taken from a blank with eight. No cell was tested for whether bonds still join the silica to the hafnia.", "check_against_measurements": "At this dose the method failed its check. With La, Al and Y, mean shifts from the blank were 0.165 V off, where predicting no shift gives 0.166, though the three came out in the measured order. From the stack with no layer, which wasn't the check's zero, they were 0.05 V off. The measured values were interpolated or scaled from other doses, and the other elements and quantities are unchecked at this one. No measured shift was compared for C.", "limits": "There is no silicon channel, gate metal or fixed charge, and the layer was put at the interface by hand. The potentials have no explicit long-range electrostatics. PET-MAD's energies favour large dipoles more than r²SCAN's do, so it probably exaggerates differences between layers. The slab's free faces can set its gap. The melt's height is fixed by an assumed volume for each oxide, which the added thickness mostly repeats.", "note": "This is one small glass. Its step scatters from glass to glass by 0.6 to 1.2 V, depending on the layer, so only the mean of many is a prediction. A state's shares are as the DFT code divides it among the atoms, and another division would give other shares.", "zero_of_the_shifts": "The blank only adds HfO₂ to HfO₂, which should shift nothing, yet its vacuum step lies 0.21 ± 0.05 V from that of the stack with no layer, for an unknown cause. So the zero of these shifts is unsure by about that much, and those from the blank were mostly more negative than the measured ones.", "r2SCAN": {"vacuum_step_hafnia_less_silica_eV": -1.369, "slab_gap_eV": 3.193, "highest_filled_state_shares": {"O": 0.94, "Si": 0.0, "Hf": 0.03, "C": 0.03}, "lowest_empty_state_shares": {"O": 0.43, "Si": 0.0, "Hf": 0.56, "C": 0.0}, "threshold_shift_V": -0.587, "largest_force_left_eV_per_angstrom": 0.399, "dopants": {"C": {"effective_coordination_number": 2.44, "oxygen_bond_angstrom": 1.22, "share_of_its_oxygens_on_Si": 0.1, "share_of_its_oxygens_on_Hf": 0.5}}, "Si_O_Si_bridges": 47, "oxygens_on_one_Si": 2, "O_O_bonds": 0}, "structure_from_the_learned_potentials": {"cell_angstrom": [10.5, 10.5, 28.0], "elements": "O O O O O Si O Si O O O O Si O Si O Si O Si O O O O Si O Si Si Si O Si O O O Si O Si Si O Si Si O O Si O O Si O Si O O O O O O O Si Si O O O O Si O O O O O O Si O O Si O O O O Hf O Hf Hf Hf Hf O O O O O O O Hf O O O O O O Hf O Hf Hf O O O O O O Hf O O O O Hf O Hf O O O Hf O Hf O O O O Hf O O O O O Hf Hf Hf O O Hf Hf O O Hf O Hf Hf Hf C C O O C O O C O O O O", "tags": "111010001010100110011111111010010001111111010010001100111010000001000010112111222221212221211121221211112122112121212222221122122212111112112112111111111111", "positions_angstrom": [[4.7, 1.679, 10.092], [2.514, 7.438, 9.437], [5.996, 5.762, 11.513], [7.817, 4.798, 7.788], [0.359, 4.254, 11.91], [1.522, 1.25, 6.038], [5.402, 3.393, 7.532], [4.64, 0.647, 6.169], [10.089, 7.54, 13.568], [2.52, 8.545, 5.218], [4.343, 4.636, 9.577], [1.077, 5.396, 6.518], [5.8, 1.117, 9.078], [9.558, 6.74, 7.75], [8.636, 4.002, 6.632], [9.352, 0.83, 8.521], [2.331, 7.123, 11.013], [3.071, 0.876, 5.924], [10.462, 2.067, 8.391], [2.682, 8.544, 11.764], [0.769, 6.698, 11.245], [7.667, 6.698, 9.732], [3.276, 0.679, 11.911], [10.171, 5.499, 11.186], [7.124, 2.118, 9.16], [10.064, 0.347, 11.806], [2.447, 10.014, 11.1], [1.106, 8.886, 5.935], [8.73, 5.707, 11.922], [4.436, 5.568, 5.536], [0.708, 10.421, 5.475], [0.169, 2.618, 9.858], [4.964, 9.688, 5.535], [10.241, 6.297, 6.33], [1.336, 2.779, 5.432], [8.72, 8.496, 13.333], [4.583, 4.97, 11.162], [8.729, 0.721, 10.992], [3.773, 2.165, 11.31], [8.099, 0.829, 9.52], [3.355, 5.973, 11.546], [9.75, 5.136, 9.666], [2.011, 4.146, 6.064], [0.197, 1.73, 12.354], [1.316, 8.785, 7.562], [4.153, 4.334, 8.016], [2.356, 2.81, 10.932], [5.995, 3.208, 6.007], [0.04, 7.7, 5.552], [4.352, 5.691, 7.157], [9.474, 9.865, 12.931], [8.099, 8.774, 14.792], [7.597, 3.036, 5.902], [9.241, 5.176, 5.663], [2.908, 9.995, 9.515], [0.81, 2.839, 11.338], [7.437, 6.523, 11.35], [9.753, 3.099, 7.373], [7.641, 7.912, 12.246], [5.626, 4.54, 5.142], [3.855, 8.33, 7.457], [4.02, 8.399, 5.827], [4.667, 7.1, 5.091], [5.421, 1.825, 5.403], [1.115, 1.322, 7.583], [6.789, 10.316, 9.45], [2.792, 3.655, 7.418], [5.012, 0.698, 7.753], [2.661, 8.774, 8.479], [3.067, 4.83, 5.022], [4.551, 3.5, 11.916], [8.626, 5.834, 8.718], [2.33, 0.611, 19.387], [1.988, 3.156, 13.961], [2.152, 1.931, 22.976], [8.623, 2.278, 14.54], [1.452, 7.13, 17.349], [5.139, 0.446, 14.363], [7.401, 8.328, 22.549], [2.15, 5.742, 21.454], [0.401, 8.33, 22.552], [0.401, 3.078, 22.551], [7.401, 6.855, 21.161], [10.336, 0.2, 16.746], [0.4, 9.58, 20.967], [0.961, 7.153, 15.26], [0.402, 1.607, 21.162], [5.652, 7.184, 22.975], [0.402, 4.33, 20.969], [4.009, 5.643, 18.417], [9.149, 9.622, 22.922], [9.847, 7.915, 17.291], [5.612, 0.021, 19.44], [1.868, 8.944, 18.14], [9.15, 1.931, 22.975], [8.444, 2.615, 18.703], [3.902, 8.328, 22.552], [7.4, 1.606, 21.161], [4.1, 2.571, 17.414], [5.65, 5.742, 21.453], [8.901, 5.501, 19.192], [9.206, 0.225, 19.349], [5.856, 5.736, 19.399], [5.172, 4.359, 17.333], [2.15, 7.182, 22.978], [0.448, 5.258, 17.41], [5.65, 0.493, 21.451], [9.151, 7.182, 22.977], [4.746, 7.923, 18.635], [8.238, 4.122, 16.789], [3.899, 4.328, 20.97], [8.987, 5.984, 17.194], [7.4, 9.579, 20.965], [0.974, 4.081, 18.903], [3.899, 9.578, 20.968], [2.911, 3.707, 18.557], [2.148, 9.623, 22.926], [2.15, 0.493, 21.452], [0.401, 6.856, 21.162], [9.151, 0.494, 21.45], [5.651, 1.932, 22.976], [5.65, 4.374, 22.928], [4.145, 0.578, 17.314], [5.921, 2.416, 18.605], [7.401, 3.078, 22.552], [3.901, 1.606, 21.162], [0.449, 2.255, 18.263], [3.9, 6.855, 21.165], [7.398, 4.329, 20.968], [2.148, 4.373, 22.928], [7.05, 4.103, 18.57], [9.151, 5.743, 21.452], [6.661, 7.754, 18.999], [3.212, 6.505, 16.876], [3.709, 9.18, 14.828], [0.57, 0.096, 18.624], [3.817, 9.797, 18.747], [9.15, 4.372, 22.925], [2.073, 5.984, 19.25], [7.314, 0.868, 18.698], [5.651, 9.624, 22.925], [9.436, 2.36, 16.8], [8.73, 9.477, 16.52], [3.901, 3.078, 22.553], [4.417, 10.066, 14.594], [7.939, 2.709, 13.701], [7.386, 9.313, 17.979], [0.514, 2.879, 15.627], [10.358, 6.904, 14.69], [9.483, 6.107, 15.134], [0.82, 10.189, 11.018], [1.742, 2.928, 15.124], [7.916, 0.94, 16.741], [7.182, 6.749, 17.426], [7.269, 3.113, 12.863], [2.721, 2.706, 16.007]]}, "structure_after_r2SCAN": {"cell_angstrom": [10.5, 10.5, 28.0], "elements": "O O O O O Si O Si O O O O Si O Si O Si O Si O O O O Si O Si Si Si O Si O O O Si O Si Si O Si Si O O Si O O Si O Si O O O O O O O Si Si O O O O Si O O O O O O Si O O Si O O O O Hf O Hf Hf Hf Hf O O O O O O O Hf O O O O O O Hf O Hf Hf O O O O O O Hf O O O O Hf O Hf O O O Hf O Hf O O O O Hf O O O O O Hf Hf Hf O O Hf Hf O O Hf O Hf Hf Hf C C O O C O O C O O O O", "tags": "111010001010100110011111111010010001111111010010001100111010000001000010112111222221212221211121221211112122112121212222221122122212111112112112111111111111", "positions_angstrom": [[4.697, 1.628, 10.099], [2.497, 7.429, 9.433], [5.974, 5.675, 11.497], [7.817, 4.798, 7.788], [0.355, 4.204, 11.904], [1.522, 1.25, 6.038], [5.402, 3.393, 7.532], [4.64, 0.647, 6.169], [9.873, 7.294, 13.662], [2.52, 8.545, 5.218], [4.311, 4.578, 9.583], [1.077, 5.396, 6.518], [5.808, 1.075, 9.086], [9.558, 6.74, 7.75], [8.636, 4.002, 6.632], [9.352, 0.823, 8.499], [2.316, 7.078, 11.005], [3.071, 0.876, 5.924], [10.462, 2.067, 8.391], [2.71, 8.473, 11.777], [0.753, 6.662, 11.256], [7.651, 6.668, 9.732], [3.345, 0.597, 11.949], [10.164, 5.449, 11.18], [7.133, 2.069, 9.228], [10.042, 0.215, 11.849], [2.48, 9.95, 11.142], [1.106, 8.886, 5.935], [8.704, 5.627, 11.888], [4.436, 5.568, 5.536], [0.708, 10.421, 5.475], [0.137, 2.584, 9.87], [4.964, 9.688, 5.535], [10.241, 6.297, 6.33], [1.336, 2.779, 5.432], [8.627, 8.371, 13.365], [4.553, 4.907, 11.165], [8.733, 0.502, 10.964], [3.758, 2.089, 11.315], [8.109, 0.753, 9.506], [3.325, 5.911, 11.53], [9.756, 5.12, 9.65], [2.011, 4.146, 6.064], [0.061, 1.662, 12.367], [1.316, 8.785, 7.562], [4.153, 4.334, 8.016], [2.296, 2.659, 11.006], [5.995, 3.208, 6.007], [0.04, 7.7, 5.552], [4.352, 5.691, 7.157], [9.469, 9.692, 12.958], [7.948, 8.63, 14.801], [7.597, 3.036, 5.902], [9.241, 5.176, 5.663], [2.904, 9.971, 9.544], [0.739, 2.756, 11.37], [7.408, 6.446, 11.34], [9.753, 3.099, 7.373], [7.574, 7.828, 12.238], [5.626, 4.54, 5.142], [3.855, 8.33, 7.457], [4.02, 8.399, 5.827], [4.667, 7.1, 5.091], [5.421, 1.825, 5.403], [1.115, 1.322, 7.583], [6.788, 10.257, 9.39], [2.792, 3.655, 7.418], [5.012, 0.698, 7.753], [2.661, 8.774, 8.479], [3.067, 4.83, 5.022], [4.498, 3.44, 11.924], [8.626, 5.834, 8.718], [1.982, 0.143, 19.591], [1.62, 3.048, 14.211], [1.814, 1.359, 23.161], [8.178, 1.84, 14.591], [1.135, 6.769, 17.434], [4.697, 1.069, 14.906], [7.064, 7.756, 22.734], [1.813, 5.17, 21.638], [0.064, 7.758, 22.736], [0.064, 2.506, 22.736], [7.064, 6.283, 21.346], [9.987, -0.195, 16.913], [0.063, 9.008, 21.151], [0.669, 6.858, 15.379], [0.065, 1.035, 21.346], [5.315, 6.612, 23.16], [0.064, 3.758, 21.153], [3.616, 5.189, 18.596], [8.812, 9.05, 23.107], [9.491, 7.488, 17.421], [5.304, -0.548, 19.606], [1.514, 8.577, 18.24], [8.813, 1.359, 23.16], [8.008, 2.171, 18.795], [3.565, 7.756, 22.737], [7.063, 1.034, 21.346], [3.701, 2.176, 17.537], [5.313, 5.17, 21.638], [8.971, 4.81, 19.3], [8.826, -0.239, 19.499], [5.438, 5.22, 19.604], [4.811, 3.938, 17.457], [1.814, 6.61, 23.162], [0.188, 4.896, 17.394], [5.313, -0.079, 21.635], [8.814, 6.61, 23.161], [4.375, 7.459, 18.8], [7.893, 3.713, 16.884], [3.562, 3.756, 21.155], [8.734, 5.528, 17.305], [7.063, 9.007, 21.15], [0.45, 3.792, 19.044], [3.562, 9.006, 21.152], [2.504, 3.304, 18.645], [1.811, 9.051, 23.11], [1.813, -0.079, 21.636], [0.064, 6.284, 21.347], [8.814, -0.078, 21.635], [5.314, 1.36, 23.16], [5.313, 3.802, 23.112], [3.786, 0.164, 17.531], [5.524, 1.974, 18.738], [7.064, 2.506, 22.736], [3.564, 1.034, 21.347], [0.031, 1.892, 18.432], [3.563, 6.283, 21.35], [7.062, 3.757, 21.153], [1.811, 3.801, 23.113], [6.629, 3.683, 18.644], [8.814, 5.171, 21.637], [6.262, 7.434, 19.272], [2.887, 6.105, 17.048], [3.188, 9.804, 14.716], [0.203, -0.228, 18.787], [3.434, 9.348, 18.906], [8.813, 3.8, 23.109], [1.689, 5.532, 19.43], [6.924, 0.428, 18.807], [5.314, 9.052, 23.109], [9.045, 1.931, 16.937], [8.419, 9.074, 16.656], [3.564, 2.506, 22.737], [3.933, 10.685, 14.817], [7.774, 2.391, 13.643], [7.013, 8.818, 18.064], [0.09, 2.457, 15.74], [10.065, 6.646, 14.793], [9.146, 5.894, 15.226], [0.858, 10.137, 11.105], [1.333, 2.594, 15.298], [7.551, 0.492, 16.865], [6.987, 6.155, 17.968], [7.356, 2.902, 12.697], [2.275, 2.17, 16.144]]}, "run_times": ["melt and quench of 2 cells with the learned potential PET-MAD, 64 runs (156 atoms): 2,138 to 4,787 s each on 4 vCPUs (AMD EPYC, Intel Xeon).", "r²SCAN relaxation, 121 runs (156 atoms): 128 to 679 s each on 16 vCPUs (AMD EPYC, Intel Xeon).", "HSE06 single point, 3 runs (156 atoms): 426 to 552 s each on 16 vCPUs (AMD EPYC)."]}